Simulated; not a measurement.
{"formula": "SrLaAgTe3", "space_group": "P2_1/m", "property": "spin–orbit splittings at the band edges", "method": {"name": "r²SCAN with spin–orbit coupling", "program": "dft", "known_error": "In our tests on 11 semiconductors with no atom heavier than tellurium, r²SCAN's split-off energies were typically 5% under the measured ones (in Carrier and Wei, arXiv:cond-mat/0403409), while its gaps are usually too narrow, and its spin splittings have had only one test against measurement (Sakano et al., arXiv:1205.3005)."}, "notes": ["The bands, and so the gap, were made self-consistent with spin–orbit coupling, with no atom moved.", "The crystal has an inversion, which with time reversal keeps every level twofold, so no band's spins are split.", "Coordinates of k are in the reciprocal axes of the conventional cell.", "The remaining notes are on the crystal's structure and ground state.", "r²SCAN+rVV10 puts Cu's and Ag's filled d levels too high, so such a compound's gap is typically 0.6 to 1.1 eV too narrow, and can close.", "With spin–orbit coupling a gap in r²SCAN+rVV10 is usually too narrow, so it needn't be nearer the real one than the gap without."], "caution": "Some of these results are doubtful; see the notes after them.", "values": {"r²SCAN_gap_without_the_coupling_eV": 1.01, "r²SCAN_gap_with_the_coupling_eV": 0.91, "valence_top_at": "Γ", "conduction_bottom_at": "zone-boundary point k = (0, 0, 0.5)", "valence_spin_splitting_meV": 0, "valence_spin_splitting_coefficient_α_eV_Å": 0, "conduction_spin_splitting_meV": 0, "conduction_spin_splitting_coefficient_α_eV_Å": 0}, "structure": {"cell": {"a": 9.247, "b": 4.5, "c": 9.975, "beta": 102.93}, "sites": [["Ag", "2e", 0.0811, 0.25, 0.0774], ["Sr", "2e", 0.1874, 0.25, 0.7402], ["La", "2e", 0.6767, 0.25, 0.6704], ["Te", "2e", 0.0883, 0.25, 0.3659], ["Te", "2e", 0.5722, 0.25, 0.3354], ["Te", "2e", 0.7572, 0.25, 0.9958]], "relaxed_in": "r²SCAN+rVV10", "starting_structure": "a calculated one from the Open Quantum Materials Database"}, "ground_state": {"method": "r²SCAN+rVV10", "program": "dft", "energy_above_hull_meV_per_atom": 26, "magnetic_order": "none"}, "notes_on_the_results": {"notes": ["Without the coupling, the valence edge at Γ has three levels within 402 meV. With it, the second pair of levels there lies 206 meV lower than the first, and the third 547 meV lower. The closest fit to one threefold level has a split-off energy of 344 meV. That doesn't count as a value, since levels so far apart may be unrelated, and fit by chance.", "Without the coupling, the conduction edge isn't a threefold level that lies clear of the other bands, so it gets no split-off energy.", "The remaining notes are on the crystal's structure and ground state.", "The crystal's relaxation moved far from the starting structure."]}, "run_times": {"this_property": ["r²SCAN single point, 2 runs (12 atoms): 13 s (30 k-points) and 35 s (100 k-points) on 4 vCPUs (AMD EPYC).", "r²SCAN single point with band energies (12 atoms, 30 k-points, bands at 68 k-points): 12 s on 16 vCPUs (AMD EPYC).", "r²SCAN single point with band energies (12 atoms, 30 k-points, bands at 21 k-points): 23 s on 4 vCPUs (AMD EPYC).", "r²SCAN+SOC single point with band energies (12 atoms, 30 k-points, with a search for the band edges over many further k-points): 23 s on 16 vCPUs (AMD EPYC).", "Together these used 14 vCPU-minutes."]}}